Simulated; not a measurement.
{"formula": "Au2(Se2O5)(SeO3)2", "space_group": "C2/c", "property": "point defect", "of": {"defect": "Au vacancy", "site": ["Au", "4c", 0.25, 0.25, 0]}, "method": {"name": "r²SCAN supercell at one k-point, searched from several starting structures in PBEsol, corrected for its size, and set against HSE06's band edges", "program": "VASP 6.6.1, with our DFT code for the band edges and the permittivity, and pydefect 0.10.1 for the correction", "known_error": "This sort of defect wasn't checked systematically, but donors' levels deeper than 0.1 eV were 0.4 eV from measured ones on average, and anion vacancies' 0.6 eV, and localised holes were up to 0.8 eV too deep; formation energies were 0.5 eV off for Schottky and Frenkel pairs, nearly all in halides, and a like calculation of neutral oxygen vacancies was 0.8 eV off."}, "notes": ["The remaining notes are on the crystal's structure and ground state.", "In our tests on compounds of Rh, Ir, Pd, Pt or Au with oxygen or a halogen, the gap in r²SCAN was typically 30 to 50% narrower than HSE06's, which may itself be too wide."], "caution": "Some of these results are doubtful; see the notes after them.", "structure": {"cell": {"a": 20.503, "b": 4.189, "c": 13.412, "beta": 115.25}, "sites": [["Au", "4a", 0, 0, 0], ["Au", "4c", 0.25, 0.25, 0], ["Se", "8f", 0.0757, 0.2509, 0.2486], ["Se", "8f", 0.1675, 0.2377, 0.5877], ["O", "4e", 0, 0.0173, 0.25], ["O", "8f", 0.0342, 0.3575, 0.1096], ["O", "8f", 0.0966, 0.0102, 0.499], ["O", "8f", 0.1285, 0.0451, 0.7537], ["O", "8f", 0.1772, 0.4122, 0.4777], ["O", "8f", 0.2337, 0.0501, 0.1243]], "relaxed_in": "r²SCAN", "starting_structure": "a measured one from the Crystallography Open Database"}, "values": {"host_band_gap_eV": 2.98, "stable_charges": [2, 1, -1, -2, -3], "further_charges_may_be_stable": true, "transition_levels": [{"charges": "+2/+1", "above_valence_band_eV": 0.61, "below_conduction_band_eV": 2.37}, {"charges": "+1/-1", "above_valence_band_eV": 1.46, "below_conduction_band_eV": 1.52}, {"charges": "-1/-2", "above_valence_band_eV": 2.33, "below_conduction_band_eV": 0.65}, {"charges": "-2/-3", "above_valence_band_eV": 2.34, "below_conduction_band_eV": 0.64, "kind": "hole localised at the defect"}], "formation_energy_with_fermi_level_at_valence_band_top_eV": {"+3": 2.29, "+2": 1.72, "+1": 2.34, "0": 3.88, "-1": 5.25, "-2": 7.57, "-3": 9.91}, "formation_energy_with_fermi_level_in_mid_gap_eV": 3.76, "growth_for_these_energies": {"chemical_potentials_from_elements_at_0_K_eV": {"Au": 0.0}, "in_equilibrium_with": ["elemental Au", "solid SeO₂ from the Materials Project"]}, "unpaired_electrons": {"+2": 1, "+1": 0, "-1": 0, "-2": 1, "-3": 0}, "capture_of_a_carrier": {"charge_before": 0, "captures": "hole", "zero_phonon_line_eV": 1.55, "relaxation_energy_eV": 1.3, "mean_phonon_energy_meV": null, "huang_rhys_factor": null, "classical_barrier_to_nonradiative_capture_eV": null, "emission_peak_if_radiative_eV": null, "emission_width_at_300_K_eV": null}}, "ground_state": {"method": "r²SCAN", "program": "our DFT code", "energy_above_hull_meV_per_atom": 0, "magnetic_order": "none"}, "notes_on_the_results": {"notes": ["Charges from +3 to −3 were calculated, in a supercell of 102 atoms whose images lie 12.0 Å apart. There, at one mean-value k-point, away from Γ, VASP relaxed 47 defect structures with PBEsol, and then, with r²SCAN, the best at each charge that the defect held. A relaxation stops, often at its first step in the second functional, once it is predicted to gain under 4 meV more in the first or 8 meV in the second, and that gain is counted. One that runs out of steps may have up to 50 meV left. The size correction (after Kumagai and Oba) uses a static permittivity of 5.4 to 10.7 by axis. Of two sites it is on the one that is lowest at a charge of −3, by 1.02 eV in PBEsol. Its other charges were started only there, and on another site its levels may differ.", "Aligned by the mean electrostatic potential, HSE06's valence-band top lies 0.64 eV below r²SCAN's, and its conduction-band bottom 0.46 eV above r²SCAN's, whose gap is 1.88 eV with the supercell's settings. These values leave out spin–orbit coupling, which widens the ground state's gap by 0.05 eV. Unless it is said below, a deep level stays put while those edges move, so its depth changes by that edge's shift.", "The level (+1/−1) takes more than one electron at once, but there the charge 0 lies 0.09 eV higher, so near that a negative U isn't shown. At the level (−2/−3) the hole is localised on and around one O (one with 1 Au and 1 Se neighbours). Its energy is taken from the orbital that it empties, in the distorted cell with that orbital filled, since r²SCAN would spread it out, and moves with the valence-band top from r²SCAN to HSE06. In our tests holes that spread this far over their neighbours came out 0.2 to 0.3 eV too deep in a cell of the usual size.", "At a charge of −3, its 4 nearest O (at first 1.98 to 2.02 Å away) move by 0.4 to 0.6 Å outwards. At a charge of −1, one O atom nearby moves 1.2 Å, and then has 1 O at 1.47 Å. At a charge of +1, one O atom nearby moves 2.8 Å, into the empty site, and then has 2 O at 1.44 Å. At a charge of +2, with one unpaired electron and 89% of the atoms' spin on two O, one O atom nearby moves 2.4 Å, into the empty site, and then has 2 O at 1.27 to 1.49 Å, while one other O atom moves 1.5 Å. At a charge of −2 the defect has the localised hole. 29% of its orbital is on one O, with 32% in all on two more O and 23% on one Au nearby. The first O's bond to Se, of 1.77 Å, lengthens by 0.07 Å, and its bond to Au, of 1.97 Å, shortens by 0.05 Å.", "By these energies the crystal can't form from O₂ at 1000 K and 1 bar (−1.10 eV for O), so the growth that needs the least of that gas is taken, whether or not it is the best.", "At a charge of 0 the defect can capture a hole from the valence-band top, which frees 1.55 eV. The atoms then rearrange, by 16.3 amu^½ Å in mass-weighted distance, and give 1.30 eV to phonons, so the emission peaks at 0.24 eV. An atom moves by 1.5 Å or more, so that distance is too long if a like site lies nearer. By the forces that set off that motion, the phonons' mean energy is 9 meV, and so the Huang–Rhys factor is 142. That makes the band 0.26 eV wide at half its height in the cold, and 0.61 eV at 300 K. The two states' parabolas cross 0.01 eV up, which is the classical barrier to capture without light. Any error in HSE06's gap passes into these energies. This capture is at the level (+1/0), 1.55 eV above the valence-band top and 1.43 eV below the conduction-band bottom. That isn't among the levels above, since the state at a charge of 0 misses being stable by 0.09 eV where it comes nearest. In that state, with one unpaired electron and 66% of the atoms' spin on three O, one O atom nearby moves 1.2 Å, and then has 1 O at 1.45 Å. One pair of parabolas doesn't describe so long a move, so the phonons' energy, the Huang–Rhys factor and the barrier can't be trusted. By these energies so much of what the capture frees goes to phonons that it would hardly give light, so its peak and width are only for information. The hole is taken from its band's edge, though by this method it first traps itself in this crystal, by 0.32 eV, which would lower the zero-phonon line by as much. In our tests in GaN, this method's emission peaks were 0.15 to 0.9 eV too low.", "At a charge of −1 or above, the vacancy's holes can bond the anions around it in many ways. So further starting structures brought those anions together, or moved one towards the empty site. The most promising new structures, if any, were also relaxed in r²SCAN, and count where it finds them clearly lower. A still lower one isn't ruled out. Not every starting structure settled in the search for a distortion that traps a hole at a charge of −3, so a lower state at a charge of −2 may have been missed.", "By this method a hole also traps itself in the perfect crystal, by 0.32 eV, so no more than the rest of its depth binds it to the defect.", "At a charge of +3, where it isn't stable, the last carriers may be the band's own, which only so small a cell holds near the defect. The size correction reaches 2.6 eV, so the energy at a charge of −3 is less sure. The level (+2/+1) lies inside r²SCAN's own valence band, and would leave the gap if it moved with that edge to HSE06's. The charge −2 is stable by only 0.01 eV, which is within this method's error, so it may not be stable at all. Only the nearest neighbours are listed, so longer bonds may be left out. HSE06 often makes so wide a gap too narrow, by a few tenths of an eV or, in the widest, by over 2 eV, so levels may lie further from one edge or both than is given, and one just inside the true gap may be missed. The edges' error also passes into the formation energies of charged states, and of those with a shallow or localised carrier."]}, "run_times": {"this_property": ["Our DFT code, r²SCAN single point (34 atoms, 24 k-points): 18 s on 4 vCPUs (AMD EPYC).", "Our DFT code, HSE06 single point with band energies (34 atoms, 24 k-points, bands at 3 k-points): 4.2 min on 32 vCPUs (AMD EPYC).", "Our DFT code, r²SCAN single point with band energies (34 atoms, 48 k-points, bands at 4 k-points): 16 s on 16 vCPUs (AMD EPYC).", "Our DFT code, r²SCAN DFPT Γ-point phonons, permittivity and Born charges with their ground state (34 atoms, 40 k-points, further k-points of its own for the field's response): 3.6 min on 16 vCPUs (AMD EPYC).", "pydefect, finite-size charge corrections, 67 runs: 2 to 8 s each on 4 vCPUs, summing to 2.9 min.", "Its runs, timed or not, include those on the perfect crystal, and any on an element, but not those behind its hull of competing phases."]}}